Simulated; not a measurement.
{"formula": "SiC", "space_group": "R3m", "property": "point defect", "of": {"defect": "Si vacancy", "site": ["Si", "3a", 0, 0, 0.4445]}, "method": {"name": "HSE06 supercell at one k-point, with the atoms held where r²SCAN left them after a search in PBEsol, and corrected for its size", "program": "VASP 6.6.1, with our DFT code for the band gap and the permittivities, and pydefect 0.10.1 for the correction", "known_error": "This sort of defect wasn't checked systematically, but donors' levels deeper than 0.1 eV were 0.3 eV from measured ones on average, and anion vacancies' 0.5 eV."}, "notes": ["VASP then ran HSE06 on six of the defect's structures and on the perfect cell, with the atoms held. Those are the states that were stable in r²SCAN or might become so, and the hybrid hasn't tested any other charge. The valence-band top is the perfect cell's highest level, moved by r²SCAN's step from its k-point to the true top, and the gap of 2.9 eV is HSE06's by our DFT code.", "At a charge of −2 or above, the vacancy's holes can bond the anions around it in many ways. So further starting structures brought those anions together, or moved one towards the empty site. The most promising new structures, if any, were also relaxed in r²SCAN, and count where it finds them clearly lower. A still lower one isn't ruled out.", "The remaining notes are on the crystal's structure and ground state.", "The gap in r²SCAN is typically 20 to 30% too narrow, by our tests."], "caution": "Some of these results are doubtful; see the notes after them.", "values": {"host_band_gap_eV": 2.92, "stable_charges": null, "transition_levels": [{"charges": "+2/+1", "above_valence_band_eV": 1.3, "below_conduction_band_eV": 1.62}, {"charges": "+1/-1", "above_valence_band_eV": null, "below_conduction_band_eV": null}, {"charges": "-1/-2", "above_valence_band_eV": 2.43, "below_conduction_band_eV": 0.49}]}, "structure": {"cell": {"a": 3.078, "c": 68.004}, "sites": [["Si", "3a", 0, 0, 0], ["Si", "3a", 0, 0, 0.0741], ["Si", "3a", 0, 0, 0.1482], ["Si", "3a", 0, 0, 0.2223], ["Si", "3a", 0, 0, 0.2963], ["Si", "3a", 0, 0, 0.4445], ["Si", "3a", 0, 0, 0.5926], ["Si", "3a", 0, 0, 0.7037], ["Si", "3a", 0, 0, 0.8519], ["C", "3a", 0, 0, 0.0278], ["C", "3a", 0, 0, 0.1019], ["C", "3a", 0, 0, 0.1759], ["C", "3a", 0, 0, 0.25], ["C", "3a", 0, 0, 0.3241], ["C", "3a", 0, 0, 0.4723], ["C", "3a", 0, 0, 0.6205], ["C", "3a", 0, 0, 0.7316], ["C", "3a", 0, 0, 0.8797]], "relaxed_in": "r²SCAN", "starting_structure": "a measured one from the Crystallography Open Database"}, "ground_state": {"method": "r²SCAN", "program": "our DFT code", "energy_above_hull_meV_per_atom": 0, "magnetic_order": "none"}, "notes_on_the_results": {"notes": ["Charges from +2 to −4 were calculated, in a supercell of 162 atoms whose images lie 9.2 Å apart. There, at one mean-value k-point, away from Γ, VASP relaxed 49 defect structures with PBEsol, and then, with r²SCAN, the best at each charge that the defect held. A relaxation stops, often at its first step in the second functional, once it is predicted to gain under 4 meV more in the first or 8 meV in the second, and that gain is counted. One that runs out of steps may have up to 50 meV left. The size correction (after Kumagai and Oba) uses a static permittivity of 9.8 to 10.3 by axis. Of three sites it is on the one that is lowest at a charge of −4, by 0.11 and 0.16 eV in PBEsol. Its other charges were started only there, and on another site its levels may differ. Of the nine sites that Si has, only three were calculated.", "The study in r²SCAN has these doubts. The closed shell at a charge of 0 came out unstable beside a stable open one, from whose structure it wasn't started. So a lower form or spin of it may have been missed, and its energy and levels aren't settled. The hybrid ran only on its structures, so a level beside a charge of 0 isn't settled here either.", "As the Fermi level rises through the gap, the defect's charge seems to go from +2 to +1, then −1, then −2. (+2/+1) lies 1.30 eV above the valence-band top and 1.62 eV below the conduction-band bottom. (+1/−1) isn't settled, and came out 2.11 eV above the valence-band top and 0.81 eV below the conduction-band bottom. It takes more than one electron at once (negative U), and there the charge 0 lies 0.36 eV higher. (−1/−2) lies 2.43 eV above the valence-band top and 0.49 eV below the conduction-band bottom.", "Counting from the valence-band top, the study from r²SCAN's energies, in the same gap, has (+2/+1) at 1.33 eV; (+1/−1) at 1.90 eV; (−1/−2) at 2.49 eV. Not all of that study's levels are settled.", "At a charge of −2, with two unpaired electrons and 74% of the atoms' spin on three C, its 4 nearest C (at first 1.89 Å away) move about 0.15 Å outwards. At a charge of −1, with three unpaired electrons and 77% of the atoms' spin on four C, its 4 nearest C (at first 1.89 Å away) move about 0.15 Å outwards. At a charge of +1, with one unpaired electron and 60% of the atoms' spin on one C, one C atom nearby moves 2.4 Å, into the empty site, and then has 3 C at 1.56 Å. At a charge of +2, one C atom nearby moves 2.4 Å, into the empty site, and then has 3 C at 1.53 Å.", "Each charge's spin was chosen at a k-point that splits degenerate levels, and in PBEsol unless another came close there, so a higher one may be the true one. At a charge of +1 and +2 it has in effect become C on Si's site beside a vacancy of C. No barrier to that change was calculated, so a plain vacancy may persist, with other levels. Only the nearest neighbours are listed, so longer bonds may be left out.", "HSE06 often makes so wide a gap too narrow, by a few tenths of an eV or, in the widest, by over 2 eV, so levels may lie further from one edge or both than is given, and one just inside the true gap may be missed."]}, "run_times": {"this_property": ["Our DFT code, r²SCAN single point (18 atoms, 64 k-points): 4 s on 4 vCPUs (Intel Xeon 6975P-C).", "Our DFT code, HSE06 single point with band energies (18 atoms, 64 k-points, bands at 2 k-points): 58 s on 16 vCPUs (Intel Xeon).", "Our DFT code, r²SCAN single point with band energies (18 atoms, 100 k-points, bands at 4 k-points): 8 s on 4 vCPUs (AMD EPYC).", "Our DFT code, r²SCAN DFPT Γ-point phonons, permittivity and Born charges with their ground state (18 atoms, 64 k-points, further k-points of its own for the field's response): 91 s on 4 vCPUs (Intel Xeon 6975P-C).", "pydefect, finite-size charge corrections, 51 runs: 2 to 5 s each on 4 vCPUs, summing to 2.9 min.", "Its runs, timed or not, include those on the perfect crystal, and the semilocal search for the defect's structures."]}}